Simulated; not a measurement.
{"formula": "Cs2LiSbCl6", "space_group": "Fm-3m", "property": "effective masses", "method": {"name": "r²SCAN+rVV10 without spin–orbit coupling or phonons, as the bare bands' conductivity masses, averaged over each edge's carriers at 300 K", "program": "The DFT code and BoltzTraP2 26.3.1", "known_error": "In our tests against HSE06 with spin–orbit coupling, r²SCAN's mean masses were 8% off for the electrons of 12 semiconductors and 13% off for the holes of nine, which were mostly too light."}, "notes": ["The distance to the next band is the least at one k-point, among the states within 0.1 eV of the edge.", "Spin–orbit coupling on its heavy atoms can change the masses markedly.", "The remaining notes are on the crystal's structure and ground state.", "The gap of a halide in r²SCAN+rVV10 is typically 25 to 35% too narrow, by our tests.", "With spin–orbit coupling a gap in r²SCAN+rVV10 is usually too narrow, so it needn't be nearer the real one than the gap without."], "caution": "Some of these results are doubtful; see the notes after them.", "values": {"electron_mass_mₑ": 0.74, "electron_density_of_states_mass_mₑ": 2.3, "effective_density_of_conduction_states_at_300_K_per_cm3": 8.7e+19, "conduction_bottom_at": "L", "distance_to_the_next_conduction_band_eV": 0.38, "hole_mass_mₑ": 1.4, "hole_density_of_states_mass_mₑ": 5.2, "effective_density_of_valence_states_at_300_K_per_cm3": 3e+20, "valence_top_at": "X", "distance_to_the_next_valence_band_eV": 1.16}, "structure": {"cell": {"a": 10.413}, "sites": [["Cs", "8c", 0.25, 0.25, 0.25], ["Li", "4a", 0, 0, 0], ["Sb", "4b", 0.5, 0.5, 0.5], ["Cl", "24e", 0.246, 0, 0]], "relaxed_in": "r²SCAN+rVV10", "starting_structure": "a calculated one from the Materials Project"}, "ground_state": {"method": "r²SCAN+rVV10", "program": "dft", "energy_above_hull_meV_per_atom": 0, "magnetic_order": "none"}, "notes_on_the_results": {"notes": ["With spin–orbit coupling the conduction bottom is at Γ, so the electrons' masses may differ from these."]}, "run_times": {"this_property": ["r²SCAN+rVV10 single point with band energies, 2 runs (10 atoms, 3×3×3 k-mesh): 6 s (bands at 6 k-points) and 7 s (bands at 16 k-points) on 4 vCPUs (AMD EPYC).", "r²SCAN+rVV10 single point with band energies, 4 runs (10 atoms, 3×3×3 k-mesh): from 7 s (bands at 96 k-points) to 12 s (bands at 320 k-points) on 16 vCPUs (AMD EPYC), summing to 37 s.", "BoltzTraP2, band interpolation and Boltzmann transport (10 atoms, 4 bands, 321 irreducible k-points): 7 s on 4 vCPUs (Intel Xeon).", "Together these used 11 vCPU-minutes."]}}